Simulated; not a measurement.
{"formula": "Ca3RhBi2", "space_group": "Pnma", "property": "plasma frequency and Fermi velocity", "method": {"name": "r²SCAN+rVV10", "program": "The DFT code and BoltzTraP2 26.3.1", "known_error": "In our tests on 28 metals, its plasma frequencies missed the measured ones by 13% in the median and were mostly too high, most of all in the magnets Fe and FeSn, at 1.7 and 2.6 times the measured."}, "notes": ["BoltzTraP2 interpolated the bands from 166 irreducible k-points. The sums over the Fermi surface are at 300 K, without spin–orbit coupling. The plasma frequency is Drude's, unscreened. All electrons are taken to have one mean free path λ, which isn't calculated. Correlations that make electrons heavier are left out."], "caution": "Some of these results are doubtful; see the notes after them.", "structure": {"cell": {"a": 12.564, "b": 4.41, "c": 12.301}, "sites": [["Ca", "4c", 0.0545, 0.25, 0.1252], ["Ca", "4c", 0.2381, 0.25, 0.7887], ["Ca", "4c", 0.3848, 0.25, 0.0417], ["Rh", "4c", 0.1254, 0.25, 0.3656], ["Bi", "4c", 0.3061, 0.25, 0.4897], ["Bi", "4c", 0.4978, 0.25, 0.8047]], "relaxed_in": "r²SCAN+rVV10", "starting_structure": "a calculated one from the Alexandria database"}, "values": {"plasma_frequency_eV": 1.49, "rms_fermi_velocity_1e5_m_per_s": 2.74, "resistivity_times_mean_free_path_1e-16_ohm_m2": 63.9, "lowest_plasma_frequency_eV": 0.55, "highest_plasma_frequency_eV": 2.44, "resistivity_times_mean_free_path_along_best_axis_1e-16_ohm_m2": 24.8, "resistivity_times_mean_free_path_along_worst_axis_1e-16_ohm_m2": 328}, "ground_state": {"method": "r²SCAN+rVV10", "program": "dft", "energy_above_hull_meV_per_atom": 40, "magnetic_order": "none"}, "notes_on_the_results": {"notes": ["The plasma frequency is 2.44 eV along b, 0.62 along c and 0.55 along a, with a root mean square of 1.49. On their own k-mesh, these sums have 0.32 states per eV and atom at the Fermi level.", "The resistivity times λ is 24.8 × 10⁻¹⁶ Ω m² along b, 274 along c and 328 along a, with a harmonic mean of 63.9.", "Its free electrons move almost only along one direction. Such a metal often opens a gap by a Peierls distortion, which needs a larger cell or less symmetry than the relaxation allows.", "The remaining notes are on the crystal's structure and ground state.", "Spin–orbit coupling takes the ground state's density of states at the Fermi level from 0.33 to 0.40 per eV per atom."]}, "run_times": {"this_property": ["r²SCAN+rVV10 single point with band energies, 5 runs (24 atoms, 84 k-points): from 33 s (bands at 28 k-points) to 3.2 min (bands at 320 k-points) on 16 vCPUs (Intel Xeon), summing to 8.8 min.", "BoltzTraP2, band interpolation and Boltzmann transport, 3 runs (24 atoms): from 2 s (11 bands, 28 irreducible k-points) to 3 s (12 bands, 166 irreducible k-points) on 4 vCPUs (Intel Xeon), summing to 7 s.", "Together these used 2.4 vCPU-hours."]}}